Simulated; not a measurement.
{"formula": "TmNi2B2C", "space_group": "I4/mmm", "property": "the elastic constants, and the bulk, shear and Young's moduli, in a hybrid", "method": {"name": "small strains in a hybrid, starting from the crystal as relaxed in PBE0", "program": "dft", "run_in": "PBE0", "in_general": "The crystal is strained slightly along each independent direction, in the hybrid that relaxed it and its own magnetic order. Each cell's atoms are relaxed on a coarse k-mesh, and r²SCAN's change of stress on a fine one corrects for that, except in a magnetic or correlated insulator, or where a strain nearly closes r²SCAN's gap. The moduli are Hill's means at 0 K. The DFT code relaxes the crystal and each strained cell's atoms, and gives the stresses. Our own scripts combine them and fit the constants.", "caveats": ["Those differ slightly, which adds to the error of any difference between the runs, and can by itself fail a check.", "Our PAW files hold the 4f electrons of Tm in the core, as those of a trivalent ion, so its 4f moments and levels are left out unless a method treats that shell by name."]}, "caution": "Some of these results are doubtful; see the notes after them.", "values": {"bulk_modulus_in_GPa": null, "shear_modulus_in_GPa": null, "Young's_modulus_in_GPa": null}, "structure": {"cell": {"a": 3.48, "c": 10.32}, "sites": [["Tm", "2a", 0, 0, 0], ["Ni", "4d", 0, 0.5, 0.25], ["B", "4e", 0, 0, 0.3565], ["C", "2b", 0, 0, 0.5]], "relaxed_in": "PBE0", "starting_structure": "a calculated one from the Materials Project"}, "notes_on_the_results": {"notes": ["There are no reliable elastic constants in PBE0. A strained cell lies 2.7 meV per atom higher than it would if its stress were linear in the strain, so the stresses give no reliable elastic constants. That can happen where a strain lets an open shell's orbitals or spins settle into another state, or where the crystal is near an instability.", "A linear fit to the stresses all the same gives, in GPa, C₁₁ = 285, C₁₂ = 160, C₁₃ = 166, C₃₃ = 269, C₄₄ = 66.3, C₆₆ = 126 (atoms relaxed under strains of about 2%, x along a and y in the plane of a and b). Hill's mean of those gives a bulk modulus of 203 GPa and a shear modulus of 71.7 GPa. These numbers may be far off, and don't count as results."]}, "run_times": {"this_calculation": ["r²SCAN relaxation in a fixed cell for the elastic constants, 10 runs (6 atoms, 19×19×19 k-mesh, spin-polarised): from 44 s (3 steps) to 10 min (5 steps) on 16 vCPUs, summing to 43 min.", "PBE0 relaxation in a fixed cell for the elastic constants, 7 runs (6 atoms, 243 k-points, spin-polarised): from 2.7 min (4 steps) to 11 min (5 steps) on 16 vCPUs, summing to 36 min.", "r²SCAN single point for the elastic constants, 14 runs (6 atoms): from 5 s (243 k-points) to 17 s (486 k-points, spin-polarised) on 4 vCPUs (Intel Xeon), summing to 2.6 min.", "r²SCAN single point for the elastic constants, 8 runs (6 atoms, 19×19×19 k-mesh): from 13 s to 3.4 min (spin-polarised) on 16 vCPUs, summing to 9.1 min.", "PBE0 single point for the elastic constants, 4 runs (6 atoms, 486 k-points): from 2.3 min to 7.9 min (spin-polarised) on 16 vCPUs, summing to 18 min.", "Together these used 28 vCPU-hours."]}}